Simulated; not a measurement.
{"formula": "Mn7Sb(PO4)12", "space_group": "P1", "property": "relaxed structure and formation energy", "method": {"name": "r²SCAN+U (U = 1.7 eV on Mn)", "program": "dft", "known_error": "On oxides and halides with a U in our tests, it missed measured formation enthalpies by 0.03 eV per atom and volumes by 1% on average. Its competing phases and elements may have used any of our builds. Put on one zero, their energies agreed within 0.13 meV per atom in nine of ten, but about one magnetic run in fifty ended in another state."}, "notes": ["DFT took every step of the relaxation. No distortion of lower symmetry was looked for, except any that an order of spins or orbitals brings, so the crystal may be unstable against one.", "The hull is built from a list of measured and predicted phases of these elements, in the same method. Most of those were relaxed by a learned potential and then loosely by DFT, which in a few left the potential's cell as it was.", "The energies of the metals with a U, and of O₂, F₂ and Cl₂, each have a shift that is fitted to measured formation enthalpies.", "The states at the Fermi level are averaged over about 0.1 eV.", "A label such as Mn1 counts that element's sites, in the structure's order.", "The formation energy is relative to Mn's fitted energy, rhombohedral Sb, black P (measured enthalpies usually start from red P or else from white P, which lies higher) and O₂'s fitted energy.", "r²SCAN+U can choose the wrong magnetic order, or give one to a crystal that really has none."], "caution": "Some of these results are doubtful; see the notes after them.", "structure": {"cell": {"a": 8.388, "b": 8.153, "c": 11.461, "alpha": 90.92, "beta": 90.1, "gamma": 89.85}, "sites": [["Mn", "1a", 0, 0, 0], ["Mn", "1a", -0.0054, 0.5052, 0.2661], ["Mn", "1a", 0.06, -0.0028, 0.4973], ["Mn", "1a", 0.0587, 0.503, 0.7659], ["Mn", "1a", 0.497, 0.4988, -0.0006], ["Mn", "1a", 0.4987, -0.0004, 0.2656], ["Mn", "1a", 0.556, 0.0042, 0.7706], ["Sb", "1a", 0.5577, 0.5003, 0.5034], ["P", "1a", 0.1427, 0.1443, 0.2372], ["P", "1a", 0.1437, 0.6445, 0.0315], ["P", "1a", 0.2747, 0.7192, 0.3868], ["P", "1a", 0.2773, 0.2177, 0.8935], ["P", "1a", 0.4078, 0.1369, 0.5328], ["P", "1a", 0.4079, 0.645, 0.7465], ["P", "1a", 0.6438, 0.8611, 0.0271], ["P", "1a", 0.6482, 0.3539, 0.2305], ["P", "1a", 0.7783, 0.2878, 0.8735], ["P", "1a", 0.7789, 0.7885, 0.3732], ["P", "1a", 0.9131, 0.858, 0.7343], ["P", "1a", 0.9196, 0.3608, 0.5279], ["O", "1a", 0.042, 0.529, 0.1052], ["O", "1a", 0.0273, 0.1228, 0.1353], ["O", "1a", 0.0091, 0.9747, 0.6578], ["O", "1a", 0.0375, 0.3844, 0.6272], ["O", "1a", 0.0896, 0.0345, 0.3374], ["O", "1a", 0.1053, 0.6163, 0.9037], ["O", "1a", 0.1452, 0.3264, 0.2735], ["O", "1a", 0.1052, 0.8231, 0.068], ["O", "1a", 0.2072, 0.8219, 0.4893], ["O", "1a", 0.156, 0.3177, 0.8259], ["O", "1a", 0.1503, 0.6618, 0.2984], ["O", "1a", 0.1989, 0.0661, 0.9446], ["O", "1a", 0.2264, 0.1305, 0.5473], ["O", "1a", 0.2443, 0.5946, 0.6999], ["O", "1a", 0.3238, 0.6264, 0.0535], ["O", "1a", 0.31, 0.088, 0.2003], ["O", "1a", 0.3505, 0.5647, 0.4407], ["O", "1a", 0.3992, 0.1604, 0.8015], ["O", "1a", 0.3545, 0.3158, 0.9951], ["O", "1a", 0.4014, 0.8113, 0.3199], ["O", "1a", 0.4502, 0.3145, 0.5709], ["O", "1a", 0.4113, 0.825, 0.7861], ["O", "1a", 0.4557, 0.526, 0.8424], ["O", "1a", 0.4545, 0.1096, 0.4061], ["O", "1a", 0.527, 0.8813, 0.1279], ["O", "1a", 0.5503, 0.4757, 0.1592], ["O", "1a", 0.5004, 0.0179, 0.61], ["O", "1a", 0.5294, 0.6255, 0.6467], ["O", "1a", 0.6105, 0.384, 0.3598], ["O", "1a", 0.5964, 0.9793, 0.9295], ["O", "1a", 0.6411, 0.6809, -0.0131], ["O", "1a", 0.6013, 0.1784, 0.1962], ["O", "1a", 0.6997, 0.1876, 0.7728], ["O", "1a", 0.6548, 0.6978, 0.4465], ["O", "1a", 0.6579, 0.3459, 0.9655], ["O", "1a", 0.6994, 0.9383, 0.3197], ["O", "1a", 0.7316, 0.8774, 0.7192], ["O", "1a", 0.753, 0.4125, 0.5722], ["O", "1a", 0.8124, 0.9115, 0.0663], ["O", "1a", 0.8286, 0.3667, 0.2134], ["O", "1a", 0.8588, 0.4367, 0.8211], ["O", "1a", 0.9035, 0.8445, 0.4615], ["O", "1a", 0.8986, 0.1821, 0.9378], ["O", "1a", 0.8433, 0.6786, 0.2733], ["O", "1a", 0.95, 0.68, 0.699], ["O", "1a", 0.9148, 0.1781, 0.4919], ["O", "1a", 0.9621, 0.4698, 0.4254], ["O", "1a", 0.9565, 0.8879, 0.8616]], "relaxed_in": "r²SCAN+U (U = 1.7 eV on Mn)", "before_relaxation": {"source": "a calculated one from the Materials Project", "space_group": "P1", "cell": {"a": 8.48, "b": 8.487, "c": 11.825, "alpha": 89.98, "beta": 89.96, "gamma": 89.99}, "sites": [["Mn", "1a", 0, 0, 0], ["Mn", "1a", 0.0015, 0.4998, 0.2637], ["Mn", "1a", 0.0698, 0.0005, 0.5005], ["Mn", "1a", 0.0708, 0.5008, 0.7647], ["Mn", "1a", 0.4994, 0.5008, 0.0005], ["Mn", "1a", 0.4999, 0.0003, 0.2645], ["Mn", "1a", 0.5693, 0, 0.7642], ["Sb", "1a", 0.5684, 0.4999, 0.5032], ["P", "1a", 0.1434, 0.143, 0.2373], ["P", "1a", 0.1432, 0.6432, 0.0277], ["P", "1a", 0.2805, 0.716, 0.3806], ["P", "1a", 0.2851, 0.2139, 0.8825], ["P", "1a", 0.4259, 0.1371, 0.5286], ["P", "1a", 0.4256, 0.6468, 0.7412], ["P", "1a", 0.6437, 0.8574, 0.0275], ["P", "1a", 0.6446, 0.3542, 0.232], ["P", "1a", 0.7847, 0.2874, 0.8824], ["P", "1a", 0.7883, 0.792, 0.3805], ["P", "1a", 0.9265, 0.8574, 0.7372], ["P", "1a", 0.9342, 0.3555, 0.5285], ["O", "1a", 0.0215, 0.5709, 0.1101], ["O", "1a", 0.022, 0.0714, 0.1543], ["O", "1a", 0.0481, 0.9287, 0.6547], ["O", "1a", 0.0528, 0.4302, 0.6109], ["O", "1a", 0.097, 0.0916, 0.3561], ["O", "1a", 0.0967, 0.5908, 0.9092], ["O", "1a", 0.1341, 0.3247, 0.2236], ["O", "1a", 0.1336, 0.8248, 0.0413], ["O", "1a", 0.1726, 0.8118, 0.4578], ["O", "1a", 0.1758, 0.3103, 0.8059], ["O", "1a", 0.1921, 0.6057, 0.2992], ["O", "1a", 0.1945, 0.1034, 0.9636], ["O", "1a", 0.2565, 0.0919, 0.5591], ["O", "1a", 0.2582, 0.5968, 0.7076], ["O", "1a", 0.3124, 0.5966, 0.0591], ["O", "1a", 0.3131, 0.0973, 0.2061], ["O", "1a", 0.3701, 0.6068, 0.4648], ["O", "1a", 0.3767, 0.1051, 0.8015], ["O", "1a", 0.3945, 0.3101, 0.9591], ["O", "1a", 0.3939, 0.8101, 0.306], ["O", "1a", 0.4296, 0.3207, 0.5414], ["O", "1a", 0.4333, 0.8268, 0.7267], ["O", "1a", 0.471, 0.5928, 0.8592], ["O", "1a", 0.4736, 0.0903, 0.4088], ["O", "1a", 0.5207, 0.9277, 0.1104], ["O", "1a", 0.5222, 0.4294, 0.1526], ["O", "1a", 0.5488, 0.0676, 0.6102], ["O", "1a", 0.5512, 0.5713, 0.6609], ["O", "1a", 0.5957, 0.4074, 0.3518], ["O", "1a", 0.597, 0.91, 0.9093], ["O", "1a", 0.6336, 0.6759, 0.0416], ["O", "1a", 0.6353, 0.1734, 0.2213], ["O", "1a", 0.6763, 0.1908, 0.8057], ["O", "1a", 0.6779, 0.6965, 0.4598], ["O", "1a", 0.6937, 0.3972, 0.9633], ["O", "1a", 0.695, 0.8983, 0.2995], ["O", "1a", 0.7568, 0.9031, 0.7068], ["O", "1a", 0.7624, 0.4005, 0.5625], ["O", "1a", 0.8129, 0.9037, 0.0588], ["O", "1a", 0.8139, 0.4028, 0.2049], ["O", "1a", 0.8772, 0.3971, 0.8015], ["O", "1a", 0.8776, 0.8992, 0.4627], ["O", "1a", 0.8943, 0.1911, 0.9591], ["O", "1a", 0.8939, 0.6905, 0.3057], ["O", "1a", 0.9364, 0.6755, 0.7238], ["O", "1a", 0.9386, 0.175, 0.541], ["O", "1a", 0.9719, 0.4105, 0.4091], ["O", "1a", 0.973, 0.9099, 0.8559]]}}, "values": {"formation_energy_eV_per_atom": -2.086, "energy_above_hull_meV_per_atom": 66, "band_gap_eV": 0.0, "states_at_fermi_level_per_eV_per_atom": 0.3, "unenhanced_sommerfeld_coefficient_mJ_per_K2_per_mol_of_atoms": 0.71, "density_g_per_cm3": 3.49, "volume_Å3_per_atom": 11.52, "magnetic_order": "ferrimagnetic", "kind_of_order_is_decided_in_this_method": false, "net_moment_μB_per_formula_unit": 0.0, "dimensions_of_bonding": 3, "is_polar": true, "nearest_neighbours_Å": {"P–O": 1.51, "Mn–O": 1.85, "Sb–O": 1.93}, "neighbours": {"Mn1, Mn3, Mn4, Mn5 and Mn6": "6 O at 1.85 to 1.92 Å [MnO₆ octahedron, angles 85 to 97°]", "Mn2 and Mn7": "6 O at 1.86 to 1.93 Å [MnO₆ octahedron, angles 85 to 96°]", "Sb": "6 O at 1.93 to 1.96 Å [SbO₆ octahedron, angles 85 to 95°]", "P1, P2, P3, P4, P5, P6, P7, P8, P9, P10, P11 and P12": "4 O at 1.51 to 1.55 Å", "O1, O2, O3, O4, O5, O6, O7, O8, O9, O10, O11, O12, O13, O14, O15, O16, O18, O19, O20, O22, O23, O24, O25, O26, O27, O30, O31, O32, O33, O35, O36, O37, O39, O40, O41, O42, O43, O44, O45, O46, O47 and O48": "1 P at 1.51 to 1.55 Å and 1 Mn at 1.85 to 1.93 Å (P–O–Mn 133 to 161°)", "O17, O21, O28, O29, O34 and O38": "1 P at 1.53 to 1.55 Å and 1 Sb at 1.93 to 1.96 Å (P–O–Sb 136 to 160°)"}, "lowest_mixture_of_other_formulas": [{"formula": "MnP2O7", "space_group": "P-1", "share_of_atoms": 0.588, "formation_energy_eV_per_atom": -2.249, "structure_is_from": "the Materials Project"}, {"formula": "MnPO4", "space_group": "P2_1/c", "share_of_atoms": 0.265, "formation_energy_eV_per_atom": -2.34, "structure_is_by_analogy": true}, {"formula": "SbO(PO4)", "space_group": "C2/c", "share_of_atoms": 0.103, "formation_energy_eV_per_atom": -2.045, "structure_is_from": "the Materials Project"}, {"formula": "O2", "share_of_atoms": 0.044}], "energy_above_that_mixture_meV_per_atom": 66}, "notes_on_the_results": {"notes": ["The crystal's relaxation moved far from the starting structure.", "Through its 6 O, each Mn shares corners with 6 P. Through its 6 O, Sb shares corners with 6 P. Through its 4 O, each P shares corners with 3 to 4 Mn and 0 to 1 Sb.", "Started from a learned potential's guess instead, DFT ends with 52 of the 68 atoms over 0.15 Å from the places that are given, by up to 1.07 Å for O. That is 66 meV lower for all 68 atoms together, though on another k-mesh.", "No other structure of this formula was found to lie lower.", "The magnetic order is undecided, since the lowest states are too close to rank with confidence.", "Occupations of the d shells' natural orbitals, out of 1 for each spin, with U = 1.7 eV on Mn: Mn1, majority 0.99 × 3, 0.43, 0.41 and minority 0.31, 0.30, 0.15 × 3; Mn2, majority 0.99 × 3, 0.47, 0.45 and minority 0.30, 0.29, 0.13, 0.12 × 2; Mn3, majority 0.99 × 3, 0.44, 0.43 and minority 0.31, 0.30, 0.15, 0.13 × 2; Mn4, majority 0.99 × 3, 0.45, 0.43 and minority 0.30 × 2, 0.14 × 2, 0.13. Other sites are left out.", "The electrons with a U may settle in several states, and this is the lowest that a search found in this cell.", "Any gap is under 0.05 eV. Its Fermi level lies about 0.2 eV below a gap of about 1.8 eV, with 3 holes between them for every 68 atoms. A functional without exact exchange, or a high symmetry, can spread out a carrier that the real crystal traps.", "A further run with spin–orbit coupling didn't finish.", "The crystal comes out as a metal with its U, which suits insulators: a U favours moments, and an order of charges or orbitals that would open a gap can be missed."]}, "run_times": {"relaxation_and_ground_state": ["The learned potential PET-OMat, first guess at the structure, which DFT may not use (68 atoms): 55 s on 4 vCPUs (Intel Xeon).", "r²SCAN+U single point, 150 runs: from 30 s (68 atoms, 8 k-points, spin-polarised, light settings) to 29 min (136 atoms, 60 k-points, spin-polarised) on 16 vCPUs (Intel Xeon), summing to 8.6 h.", "r²SCAN+U search for the lowest filling of the orbitals, 4 runs (68 atoms, 4 k-points, spin-polarised, light settings): 53 s to 2.6 min each on 16 vCPUs (Intel Xeon), summing to 6.3 min.", "r²SCAN+U relaxation, 13 runs (spin-polarised): from 3.2 min (68 atoms, 24 k-points, 11 steps) to 40 min (136 atoms, 32 k-points, 13 steps) on 16 vCPUs (Intel Xeon), summing to 3.5 h.", "r²SCAN+U single point, 2 runs (136 atoms, 16 k-points, spin-polarised, light settings): 8.1 to 11 min each on 16 vCPUs (Intel Xeon).", "r²SCAN+U single point with band energies, 2 runs (68 atoms, 120 k-points, spin-polarised): 11 min (bands at 134 k-points) and 11 min (bands at 31 k-points) on 16 vCPUs (Intel Xeon).", "r²SCAN+U single point with density of states (68 atoms, 24 k-points, 192-point k-mesh for the density of states, spin-polarised): 14 min on 16 vCPUs (Intel Xeon).", "r²SCAN+U+SOC single point with density of states, out of memory (68 atoms, 24 k-points, 192-point k-mesh for the density of states): 6.2 min on 32 vCPUs (Intel Xeon).", "Together these used 213 vCPU-hours."]}}